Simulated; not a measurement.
{"formula": "Ca2PaN3", "space_group": "Immm", "property": "relaxed structure and formation energy", "method": {"name": "r²SCAN", "program": "dft", "known_error": "On compounds of Pa to Cm in our tests, with or without rVV10, it missed over 50 measured formation enthalpies by 0.07 to 0.08 eV per atom and 147 volumes by 2.2% on average. Its competing phases and elements may have used any of our builds. Put on one zero, their energies agreed within 0.13 meV per atom in nine of ten, but about one magnetic run in fifty ended in another state."}, "notes": ["A learned potential took the relaxation's first steps, and DFT finished it. No distortion of lower symmetry was looked for, except any that an order of spins or orbitals brings, so the crystal may be unstable against one.", "The values with spin–orbit coupling rest on a further run, with no atom moved. All the others leave it out. With Pa to Cm we haven't tested the coupling's effect on the formation energy against measurement, and it can differ much between functionals and between programs.", "The hull is built from a list of measured and predicted phases of these elements, in the same method. Most of those were relaxed by a learned potential and then loosely by DFT, which in a few left the potential's cell as it was.", "In our tests the cohesive energies of Th to Cm missed by up to 1 eV per atom.", "A label such as N1 counts that element's sites, in the structure's order.", "The formation energy is relative to fcc Ca, tetragonal Pa and N₂ molecules.", "Few compounds of Pa have been made, so a missing competing phase is likelier than usual.", "Protactinium has no stable isotope, so this crystal is radioactive.", "The gap in r²SCAN is typically 20 to 30% too narrow, by our tests.", "With spin–orbit coupling a gap in r²SCAN is usually too narrow, so it needn't be nearer the real one than the gap without."], "structure": {"cell": {"a": 3.553, "b": 4.854, "c": 10.566}, "sites": [["Ca", "4i", 0, 0, 0.3335], ["Pa", "2a", 0, 0, 0], ["N", "2d", 0.5, 0, 0.5], ["N", "4j", 0.5, 0, 0.1396]], "relaxed_in": "r²SCAN", "before_relaxation": {"source": "a calculated one from the Open Quantum Materials Database", "space_group": "Immm", "cell": {"a": 3.555, "b": 4.852, "c": 10.527}, "sites": [["Ca", "4i", 0, 0, 0.3331], ["Pa", "2a", 0, 0, 0], ["N", "2d", 0.5, 0, 0.5], ["N", "4j", 0.5, 0, 0.1401]]}}, "values": {"formation_energy_eV_per_atom": -1.657, "energy_above_hull_meV_per_atom": 20, "cohesive_energy_eV_per_atom": 5.81, "band_gap_eV": 1.69, "gap_is_direct": false, "least_direct_gap_eV": 1.75, "density_g_per_cm3": 6.44, "volume_Å3_per_atom": 15.18, "magnetic_order": "none", "formation_energy_with_spin_orbit_eV_per_atom": -1.673, "band_gap_with_spin_orbit_eV": 1.49, "least_direct_gap_with_spin_orbit_eV": 1.54, "dimensions_of_bonding": 3, "is_polar": false, "nearest_neighbours_Å": {"Pa–N": 2.31, "Ca–N": 2.44}, "neighbours": {"Ca": "6 N (2 at 2.44, 2 at 2.50 and 2 at 2.71 Å) [CaN₆ octahedron, uneven bonds, angles 82 to 95°]", "Pa": "6 N (4 at 2.31 and 2 at 2.43 Å), 10 Ca (8 at 3.48 and 2 at 3.52 Å) and 2 Pa at 3.55 Å [PaN₆ octahedron, angles 79 to 101°]", "N1": "2 Pa at 2.43 Å and 4 Ca at 2.50 Å", "N2": "2 Pa at 2.31 Å and 4 Ca (2 at 2.44 and 2 at 2.71 Å)"}, "shortest_distances_of_other_pairs_Å": {"Ca–Ca": 3.49}, "lowest_mixture_of_other_formulas": [{"formula": "Ca5Pa3N8", "space_group": "R-3m", "share_of_atoms": 0.667, "formation_energy_eV_per_atom": -1.641, "structure_is_from": "Alexandria"}, {"formula": "Ca3PaN4", "space_group": "I4/mmm", "share_of_atoms": 0.333, "formation_energy_eV_per_atom": -1.399, "structure_is_by_analogy": true}], "energy_above_that_mixture_meV_per_atom": -97}, "notes_on_the_results": {"notes": ["Through its 6 N, Ca shares edges with 7 Ca and 5 Pa, and corners with 4 Ca (Ca–N–Ca 167 to 180°) and 2 Pa. Through its 6 N, Pa shares edges with 10 Ca and 2 Pa, and corners with 4 Ca and 2 Pa (Pa–N–Pa 180°).", "The crystal lies 20 meV per atom above another structure of this formula, one built by analogy with a form of Sr₂PaN₃, in space group Fddd. That structure has a formation energy of −1.677 eV per atom and 15.4 Å³ per atom, and is listed with 24 atoms in its primitive cell. On its own mesh of k-points, that structure's gap is 2.0 eV in r²SCAN.", "The relaxed crystal is itself among the listed phases, one from OQMD.", "No moments survive from a start with parallel spins.", "The band gap is indirect, from the zone-boundary point k = (0, 0, 1) to the zone-boundary point k = (0.5, 0, 0.5). The least direct gap lies at the zone-boundary point k = (0.5, 0, 0.5). Here k is in the reciprocal axes of the conventional cell."]}, "run_times": {"relaxation_and_ground_state": ["The learned potential PET-MAD, first guess at the structure, which DFT may not use (6 atoms): 12 s on 4 vCPUs (Intel Xeon).", "r²SCAN single point, 3 runs (6 atoms): from 5 s (64 k-points) to 7 s (120 k-points, spin-polarised) on 4 vCPUs (AMD EPYC), summing to 18 s.", "r²SCAN relaxation (6 atoms, 120 k-points, 7 steps): 11 s on 4 vCPUs (AMD EPYC).", "r²SCAN single point with band energies, 2 runs (6 atoms, 120 k-points): 6 s (bands at 24 k-points) and 8 s (bands at 121 k-points) on 4 vCPUs (AMD EPYC).", "r²SCAN+SOC single point with band energies (6 atoms, 64 k-points, bands at 10 k-points): 8 s on 4 vCPUs (AMD EPYC).", "r²SCAN+SOC single point with band energies (6 atoms, 64 k-points, with a search for the band edges over many further k-points): 6 s on 16 vCPUs (AMD EPYC).", "Together these used 5.8 vCPU-minutes."]}}